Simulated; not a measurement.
{"formula": "NaSrYCl6", "space_group": "P-31c", "property": "spin–orbit splittings at the band edges", "method": {"name": "r²SCAN with spin–orbit coupling", "program": "dft", "known_error": "In our tests on 11 semiconductors with no atom heavier than tellurium, r²SCAN's split-off energies were typically 5% under the measured ones (in Carrier and Wei, arXiv:cond-mat/0403409), while its gaps are usually too narrow, and its spin splittings have had only one test against measurement (Sakano et al., arXiv:1205.3005)."}, "notes": ["The bands, and so the gap, were made self-consistent with spin–orbit coupling, with no atom moved.", "The crystal has an inversion, which with time reversal keeps every level twofold, so no band's spins are split.", "The remaining notes are on the crystal's structure and ground state.", "The gap of a halide in r²SCAN+rVV10 is typically 25 to 35% too narrow, by our tests."], "values": {"r²SCAN_gap_without_the_coupling_eV": 5.37, "r²SCAN_gap_with_the_coupling_eV": 5.36, "valence_top_at": "Γ", "conduction_bottom_at": "M", "valence_spin_splitting_meV": 0, "valence_spin_splitting_coefficient_α_eV_Å": 0, "conduction_spin_splitting_meV": 0, "conduction_spin_splitting_coefficient_α_eV_Å": 0}, "structure": {"cell": {"a": 7.099, "c": 11.734}, "sites": [["Na", "2b", 0, 0, 0], ["Sr", "2c", "1/3", "2/3", 0.25], ["Y", "2d", "2/3", "1/3", 0.25], ["Cl", "12i", 0.0263, 0.3561, 0.6245]], "relaxed_in": "r²SCAN+rVV10", "starting_structure": "a calculated one from the Alexandria database"}, "ground_state": {"method": "r²SCAN+rVV10", "program": "dft", "energy_above_hull_meV_per_atom": 37, "magnetic_order": "none"}, "notes_on_the_results": {"notes": ["Without the coupling, the valence edge at Γ has three levels within 108 meV. With it, the second pair of levels there lies 112 meV lower than the first, and the third 114 meV lower. The closest fit to one threefold level has a split-off energy of 2.5 meV. That doesn't count as a value, since unrelated levels can fit so small an energy by chance.", "Without the coupling, the conduction edge isn't a threefold level that lies clear of the other bands, so it gets no split-off energy."]}, "run_times": {"this_property": ["r²SCAN single point, 2 runs (18 atoms): 13 s (32 k-points) and 22 s (81 k-points) on 4 vCPUs (Intel Xeon).", "r²SCAN single point with band energies, 2 runs (18 atoms, 32 k-points): 4 s (bands at 21 k-points) and 11 s (bands at 25 k-points) on 16 vCPUs.", "r²SCAN+SOC single point with band energies (18 atoms, 32 k-points, with a search for the band edges over many further k-points): 9 s on 16 vCPUs (AMD EPYC).", "Together these used 8.7 vCPU-minutes."]}}